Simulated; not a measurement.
{"formula": "Mg2SiS4", "space_group": "Pnma", "property": "point defect", "of": {"defect": "Si on S's site", "site": ["S", "8d", 0.1661, 0.5242, 0.2533]}, "method": {"name": "DD-RSH-CAM supercell at one k-point, with the atoms held where r²SCAN left them after a search in PBEsol, and corrected for its size", "program": "VASP 6.6.1, with our DFT code for the band gap and the permittivities, and pydefect 0.10.1 for the correction", "known_error": "This sort of defect wasn't checked systematically, but donors' levels deeper than 0.1 eV were 0.4 eV from measured ones on average, and anion vacancies' 0.2 eV."}, "notes": ["The remaining notes are on the crystal's structure and ground state.", "The gap in r²SCAN is typically 20 to 30% too narrow, by our tests."], "caution": "Some of these results are doubtful; see the notes after them.", "structure": {"cell": {"a": 12.722, "b": 7.434, "c": 5.926}, "sites": [["Mg", "4a", 0, 0, 0], ["Mg", "4c", 0.2312, 0.25, 0.4927], ["Si", "4c", 0.4105, 0.25, 0.9059], ["S", "4c", 0.065, 0.25, 0.739], ["S", "4c", 0.4078, 0.25, 0.2611], ["S", "8d", 0.1661, 0.5242, 0.2533]], "relaxed_in": "r²SCAN", "starting_structure": "a calculated one from the Materials Project"}, "values": {"host_band_gap_eV": 4.79, "stable_charges": [4, 2, 1, 0, -1, -2], "further_charges_may_be_stable": true, "transition_levels": [{"charges": "+4/+2", "above_valence_band_eV": 1.09, "below_conduction_band_eV": 3.7}, {"charges": "+2/+1", "above_valence_band_eV": 2.03, "below_conduction_band_eV": 2.76}, {"charges": "+1/0", "above_valence_band_eV": 2.44, "below_conduction_band_eV": 2.35}, {"charges": "0/-1", "above_valence_band_eV": 3.06, "below_conduction_band_eV": 1.73}, {"charges": "-1/-2", "above_valence_band_eV": 3.87, "below_conduction_band_eV": 0.92}]}, "ground_state": {"method": "r²SCAN", "program": "our DFT code", "energy_above_hull_meV_per_atom": 0, "magnetic_order": "none"}, "notes_on_the_results": {"notes": ["Charges from +4 to −2 were calculated, in a supercell of 56 atoms whose images lie 9.5 Å apart. There, at one mean-value k-point, away from Γ, VASP relaxed 23 defect structures with PBEsol, and then, with r²SCAN, the best at each charge that the defect held. A relaxation stops, often at its first step in the second functional, once it is predicted to gain under 4 meV more in the first or 8 meV in the second, and that gain is counted. One that runs out of steps may have up to 50 meV left. The size correction (after Kumagai and Oba) uses a static permittivity of 8.5 to 9.5 by axis. Of three sites it is on the one that is lowest at a charge of −2, by 0.24 and 0.30 eV in PBEsol. Its other charges were started only there, and on another site its levels may differ.", "VASP then ran DD-RSH-CAM on seven of the defect's structures and on the perfect cell, with the atoms held. Those are the states that were stable in r²SCAN or might become so, and the hybrid hasn't tested any other charge. The valence-band top is the perfect cell's highest level, moved by r²SCAN's step from its k-point to the true top, and the gap of 4.8 eV is DD-RSH-CAM's by our DFT code. DD-RSH-CAM's share of exact exchange falls from 100% at short range to 22% at long range, which is the inverse of the crystal's electronic permittivity, and is half way between at 0.4 Å.", "As the Fermi level rises through the gap, the defect's charge goes from +4 to +2, then +1, then 0, then −1, then −2. (+4/+2) lies 1.09 eV above the valence-band top and 3.70 eV below the conduction-band bottom. It takes more than one electron at once (negative U), and there the charge +3 lies 0.34 eV higher. (+2/+1) lies 2.03 eV above the valence-band top and 2.76 eV below the conduction-band bottom. (+1/0) lies 2.44 eV above the valence-band top and 2.35 eV below the conduction-band bottom. (0/−1) lies 3.06 eV above the valence-band top and 1.73 eV below the conduction-band bottom. (−1/−2) lies 3.87 eV above the valence-band top and 0.92 eV below the conduction-band bottom.", "Counting from the valence-band top, the study from r²SCAN's energies, in HSE06's gap of 4.0 eV, has (+4/+2) at 0.60 eV; (+2/+1) at 1.52 eV; (+1/0) at 2.04 eV; (0/−1) at 2.49 eV; (−1/−2) at 3.46 eV. That puts (+4/+2) 3.43 eV, (+2/+1) 2.51 eV, (+1/0) 1.99 eV, (0/−1) 1.54 eV and (−1/−2) 0.57 eV below HSE06's conduction-band bottom.", "At a charge of −2, it has 1 Si at 2.20 Å and 3 Mg at 2.53 to 2.59 Å, where S had 1 Si at 2.14 Å and 3 Mg at 2.60 to 2.63 Å. At a charge of −1, with one unpaired electron and 59% of the atoms' spin on one Si, it has 1 Si at 2.27 Å and 3 Mg at 2.57 to 2.73 Å, where S had 1 Si at 2.14 Å and 3 Mg at 2.60 to 2.63 Å. At a charge of 0, it has 1 Si at 2.31 Å, 1 S at 2.35 Å and 2 Mg at 2.56 to 2.61 Å, where S had 1 Si at 2.14 Å and 3 Mg at 2.60 to 2.63 Å (of which 1 Mg is now 3.36 Å away), and lies 0.8 Å off the site, and one S atom has moved 0.8 Å towards the defect's site. At a charge of +1, with one unpaired electron and 58% of the atoms' spin on one Si, it has 1 S at 2.31 Å, 1 Si at 2.36 Å and 2 Mg at 2.59 to 2.81 Å, where S had 1 Si at 2.14 Å and 3 Mg at 2.60 to 2.63 Å (of which 1 Mg is now 3.68 Å away), and lies 1.0 Å off the site. At a charge of +2, it has 2 S at 2.29 to 2.36 Å, 1 Si at 2.45 Å and 1 Mg at 2.52 Å, where S had 1 Si at 2.14 Å and 3 Mg at 2.60 to 2.63 Å (of which 2 Mg are now 3.97 to 4.19 Å away), and lies 1.6 Å off the site, and one Mg atom has moved 1.2 Å off its site.", "No charge more positive than +4 was calculated, though it may reach one, so a level may be missing. Only the nearest neighbours are listed, so longer bonds may be left out."]}, "run_times": {"this_property": ["Our DFT code, r²SCAN DFPT permittivity and Born charges with their ground state (28 atoms, 16 k-points, further k-points of its own for the field's response): 49 s on 16 vCPUs (AMD EPYC).", "Our DFT code, RPA@r²SCAN dielectric matrix at one q-point with its ground state (28 atoms, 2 k-points, 2,338 empty bands, 100 eV screening cutoff): 3.3 min on 16 vCPUs (AMD EPYC).", "Our DFT code, DD-RSH-CAM single point (28 atoms, 18 k-points): 2.2 min on 32 vCPUs (Intel Xeon).", "Our DFT code, r²SCAN single point (28 atoms, 16 k-points): 14 s on 4 vCPUs (AMD EPYC).", "Our DFT code, HSE06 single point (28 atoms, 18 k-points): 57 s on 32 vCPUs (AMD EPYC).", "Our DFT code, r²SCAN single point with band energies (28 atoms, 40 k-points, bands at 4 k-points): 11 s on 16 vCPUs (AMD EPYC).", "Our DFT code, r²SCAN DFPT Γ-point phonons, permittivity and Born charges with their ground state (28 atoms, 16 k-points, further k-points of its own for the field's response): 87 s on 16 vCPUs (AMD EPYC).", "pydefect, finite-size charge corrections, 30 runs: 2 to 3 s each on 4 vCPUs, summing to 66 s.", "Its runs, timed or not, include those on the perfect crystal, and the semilocal search for the defect's structures."]}}